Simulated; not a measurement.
{"formula": "Mg5O4(OH)2", "space_group": "P-3m1", "property": "one free layer's structure and bands, and the energy to peel it off the crystal", "method": {"name": "r²SCAN+rVV10, with HSE06 for the gap that is marked so", "program": "dft", "known_error": "In our tests its exfoliation energies lay within the wide scatter of measurements for three crystals and 35% under the one measurement for a fourth, the gaps of 11 monolayers were on average a fifth narrower than tunnelling spectra give on a substrate (which itself narrows them), and the ionisation energies of three dichalcogenides were within 0.15 eV of the usual values on a substrate, so that with the narrow gaps their affinities came out 0.4 to 0.6 eV too large, while wide-gap BN's ionisation energy was 1.5 eV too small. Those tests were all without HSE06."}, "notes": ["The layers touch through hydrogen atoms and may be held by hydrogen bonds, which hold none of the crystals in our tests.", "The layer's values leave out spin–orbit coupling.", "The shortest contact between the crystal's layers is H–H.", "The layer was relaxed with about 14 Å of vacuum between its images, keeping its symmetry, and wasn't tested for distortions or unstable vibrations. Its cell is converged to about 0.3% by its stress, with any steps made between relaxations in fixed cells.", "The space group and the ground state are the bulk crystal's, as are the sizes of the errors in the later notes, though their warnings about the method hold for the layer too.", "The remaining notes are on the crystal's structure and ground state.", "The gap in r²SCAN+rVV10 is typically 20 to 30% too narrow, by our tests."], "caution": "Some of these results are doubtful; see the notes after them.", "values": {"exfoliation_energy_meV_per_Å2": 32.2, "exfoliation_energy_meV_per_atom": 19, "exfoliation_energy_from_a_better_stacking_meV_per_Å2": 40.1, "layer_band_gap_eV": 3.25, "layer_gap_is_direct": true, "layer_valence_top_at": "Γ", "layer_conduction_bottom_at": "Γ", "layer_band_gap_hse06_eV": 3.82, "layer_ionisation_energy_eV": 3.82, "layer_electron_affinity_eV": 0.57, "layer_magnetic_order": "none", "layer_thickness_between_outermost_nuclei_Å": 13.69, "layer_strain_when_freed_percent": 0.0, "layer_spacing_in_the_crystal_Å": 14.55, "shortest_contact_between_layers_Å": 1.92}, "structure": {"free_layer": {"layer_group_in_its_standard_setting": "p-3m1", "cell": {"a": 3.002, "b": 3.002, "gamma": 120.0}, "columns": ["element", "x", "y", "height_Å"], "atoms": [["Mg", 0.6667, 0.3333, -4.836], ["Mg", 0.3333, 0.6667, -2.412], ["Mg", 0.0, 0.0, 0.0], ["Mg", 0.6667, 0.3333, 2.412], ["Mg", 0.3333, 0.6667, 4.836], ["O", 0.3333, 0.6667, -5.888], ["O", 0.0, 0.0, -3.62], ["O", 0.6667, 0.3333, -1.206], ["O", 0.3333, 0.6667, 1.206], ["O", 0.0, 0.0, 3.62], ["O", 0.6667, 0.3333, 5.888], ["H", 0.3333, 0.6667, -6.843], ["H", 0.6667, 0.3333, 6.843]], "relaxed_in": "r²SCAN+rVV10"}, "bulk_crystal": {"cell": {"a": 3.002, "c": 14.545}, "sites": [["Mg", "1a", 0, 0, 0], ["Mg", "2d", "1/3", "2/3", 0.1659], ["Mg", "2d", "1/3", "2/3", 0.6676], ["O", "2c", 0, 0, 0.2489], ["O", "2d", "1/3", "2/3", 0.4054], ["O", "2d", "1/3", "2/3", 0.9171], ["H", "2d", "1/3", "2/3", 0.4713]], "relaxed_in": "r²SCAN+rVV10", "starting_structure": "a calculated one from the Materials Project"}}, "ground_state": {"method": "r²SCAN+rVV10", "program": "dft", "energy_above_hull_meV_per_atom": 17, "magnetic_order": "none"}, "notes_on_the_results": {"notes": ["By an estimate from runs of rigid layers, whose atoms were then relaxed, the crystal would gain 7.9 meV/Å² by sliding its layers to another stacking.", "Where the edges lie is less sure than the gap, since other valleys may come close.", "In HSE06, by the DFT code, at the same positions and without spin–orbit coupling, the layer's gap is 3.82 eV, direct or nearly so. The crystal's gap in HSE06 is 6.01 eV.", "The lowest empty level lies so near the vacuum's that it may be a diffuse state, which spreads out from the layer's faces. Its depth, and so the gap and the affinity, can depend much on the functional."]}, "run_times": {"this_property": ["r²SCAN+rVV10 single point, 6 runs (13 atoms): from 4 s to 12 s (both of those: 128 k-points) on 4 vCPUs, summing to 39 s.", "r²SCAN+rVV10 relaxation in a fixed cell, 3 runs (13 atoms): from 7 s (128 k-points, 5 steps) to 12 s (64 k-points, cell with vacuum, 4 steps) on 4 vCPUs, summing to 28 s.", "r²SCAN+rVV10 single point (13 atoms, 64 k-points, cell with vacuum): 8 s on 4 vCPUs (Intel Xeon).", "r²SCAN+rVV10 single point with band energies (13 atoms, 64 k-points, bands at 52 k-points, cell with vacuum): 6 s on 16 vCPUs (Intel Xeon).", "r²SCAN+rVV10 single point with band energies (13 atoms, 64 k-points, bands at 4 k-points, cell with vacuum): 5 s on 4 vCPUs (AMD EPYC).", "HSE06 single point (13 atoms, 36 k-points, cell with vacuum): 8 s on 16 vCPUs (Intel Xeon).", "HSE06 single point (13 atoms, 72 k-points): 11 s on 16 vCPUs (Intel Xeon).", "Together these used 12 vCPU-minutes."]}}